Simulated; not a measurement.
{"material": "amorphous Si₇₆Al₂₄ oxynitride with 43% N", "family": "silicate glasses and oxynitrides", "design": {"base": "Si", "second": "Al", "second_percent": 24, "third": null, "third_percent": 0, "fourth": null, "fourth_percent": 0, "nitrogen": 43}, "nominal_atomic_percent": {"Al": 9.42, "N": 26.12, "O": 34.62, "Si": 29.84}, "method": "One cell of this glass, which learned potentials quenched from the melt and DFT then relaxed. One cell's values scatter about the glass's. Springs kept the hot anions from pairing. So fast a quench leaves more disorder than a real glass has, and the composition may really crystallise or unmix. VASP then calculated the cells in r²SCAN+rVV10 at one k-point, without spin. A cell counts as relaxed if no force is over 0.15 eV/Å. A learned potential proposes how the ions follow a strain or a field, and directions in which it slides are pinned. That can leave one cell's modulus a fifth too high. The moduli are Voigt's averages, an upper bound. Neighbours are counted within 1.32 times the cation's usual distance to its three nearest anions, and their means are over the cations. The mean bond length averages each kind of bond's median. The formation energy is from the elements' crystals and molecules, whose runs had their own cutoff and k-meshes, with no correction. The electrons' responses are plain r²SCAN's. The spectrum is of independent electrons on a finer mesh, with the empty bands raised by HSE06's shift. Tauc's line is fitted where α is 30,000 to 200,000 per cm, and no gap is given where it ends well below the cells' lowest transitions. The index is at 633 nm, from ε∞ in a finite field, with that spectrum's dispersion.", "check_against_measurements": {"summary": "Against measurements on dense films and bulk glasses of oxides and oxynitrides, this method's mean error, and its root-mean-square error in a change, were: density 1% low and 5% (45 cases); Young's modulus 18% low and 21% (29 cases); index 1% high and 3% (34 cases); dielectric constant κ 3% low and 37% (76 cases); Tauc gap 13% low and 23% (31 cases, and 1 with no value). Over amorphous materials of all sorts, they were 1% high and 2% for 50 bond lengths, and 1% high and 13% for 53 coordination numbers. No formation energy or thermal conductivity was compared.", "properties": {"density": {"bar": "met", "least_change_taken_as_resolved": "12%"}, "Young's modulus": {"bar": "missed, with an error in a change of 21% (23% among films), against a bar of 11% and 64% for predicting no change", "least_change_taken_as_resolved": "26%"}, "refractive index": {"bar": "missed, with an error in a change of 4.1% among films, against a bar of 3.5% and 19% for predicting no change", "least_change_taken_as_resolved": "7%"}, "dielectric constant κ": {"bar": "missed, with an error in a change of 37% (45% among films), against a bar of 15% and 90% for predicting no change", "least_change_taken_as_resolved": "45%"}, "Tauc gap": {"bar": "missed, with an error in a change of 23%, against a bar of 9% and 39% for predicting no change", "least_change_taken_as_resolved": "26%"}, "mean bond length": {"bar": "missed, with an error in a change of 2.7% among films, against a bar of 2% and 22% for predicting no change", "least_change_taken_as_resolved": "4%"}, "mean coordination number": {"bar": "missed, with an error in a change of 13% (15% among films), against a bar of 10% and 69% for predicting no change", "least_change_taken_as_resolved": "17%"}}}, "atoms_in_the_cell": {"Al": 9, "N": 25, "O": 34, "Si": 29}, "density_g_per_cm3": 2.813, "youngs_modulus_gpa": 162.691, "mean_coordination": 4.053, "mean_bond_length_angstrom": 1.722, "formation_energy_ev_per_atom": -2.121, "static_dielectric_constant": 6.808, "refractive_index": 1.764, "tauc_gap_ev": 5.696, "bulk_modulus_gpa": 110.898, "shear_modulus_gpa": 64.792, "electronic_dielectric_constant": 3.05, "hse06_gap_between_levels_at_gamma_ev": 4.794, "failures": [], "structure_from_the_learned_potential": {"cubic_cell_side_angstrom": 10.5, "positions_angstrom": {"Al": [[5.526, 4.435, 5.09], [7.655, 5.424, 0.939], [5.491, 9.611, 4.554], [5.703, 1.542, 6.642], [5.532, 7.27, 5.852], [1.447, 0.497, 1.06], [2.115, 2.619, 3.072], [10.069, 3.209, 1.26], [9.71, 2.088, 4.491]], "N": [[6.612, 4.274, 3.475], [0.042, 8.055, 9.494], [1.101, 5.013, 5.45], [9.069, 3.486, 5.525], [4.465, 2.315, 7.819], [3.85, 4.765, 5.76], [6.106, 1.703, 2.165], [0.789, 3.828, 10.314], [7.592, 1.447, 10.153], [6.751, 9.531, 3.257], [4.4, 7.056, 7.213], [4.386, 7.618, 10.205], [0.449, 9.695, 7.677], [2.087, 9.8, 5.031], [2.337, 5.243, 8.191], [7.197, 3.19, 7.888], [8.213, 3.657, 1.156], [10.419, 1.48, 0.366], [7.147, 0.606, 7.374], [8.07, 1.587, 3.804], [9.168, 5.973, 4.186], [5.638, 9.159, 8.741], [6.579, 5.923, 5.406], [9.565, 2.322, 8.312], [9.922, 5.01, 7.3]], "O": [[4.382, 6.577, 2.119], [0.904, 10.397, 2.595], [2.488, 0.788, 6.764], [8.236, 8.534, 7.682], [8.947, 6.238, 0.124], [1.439, 6.364, 10.454], [4.816, 10.22, 0.807], [5.065, 4.867, 8.276], [2.665, 6.589, 4.16], [2.972, 1.514, 1.732], [5.671, 3.11, 10.234], [2.713, 8.61, 2.658], [1.812, 9.85, 10.372], [4.283, 0.132, 3.491], [2.797, 8.702, 8.315], [0.279, 2.73, 2.935], [2.763, 1.959, 4.516], [0.186, 6.696, 1.896], [3.503, 4.96, 0.132], [4.742, 0.287, 5.758], [6.819, 8.491, 0.775], [6.312, 8.865, 6.075], [7.14, 6.625, 2.594], [1.604, 3.066, 7.133], [8.966, 10.087, 9.475], [6.066, 5.604, 0.368], [8.558, 0.071, 1.644], [8.922, 8.285, 2.537], [2.704, 4.217, 3.24], [10.471, 0.885, 5.497], [1.943, 1.732, 9.135], [5.867, 2.603, 5.158], [4.743, 8.004, 4.341], [0.407, 8.14, 4.087]], "Si": [[7.437, 5.683, 3.987], [7.348, 8.262, 2.295], [5.588, 3.399, 8.617], [4.571, 6.134, 0.548], [9.891, 5.002, 5.449], [6.858, 9.439, 7.544], [9.933, 7.216, 3.213], [1.482, 9.238, 3.554], [6.765, 2.653, 3.716], [2.764, 2.085, 7.76], [1.128, 4.637, 7.134], [7.906, 1.679, 8.473], [8.949, 0.601, 0.195], [3.634, 7.426, 3.238], [4.493, 0.775, 1.993], [6.918, 2.626, 0.667], [7.462, 0.459, 2.744], [1.422, 9.048, 9.048], [4.266, 8.062, 8.534], [0.435, 2.383, 9.432], [2.584, 5.051, 4.618], [1.034, 10.467, 6.272], [2.028, 4.997, 9.918], [5.474, 8.941, 10.465], [3.857, 5.463, 7.35], [3.246, 0.549, 5.057], [8.899, 3.592, 7.271], [10.429, 6.858, 0.242], [9.574, 8.982, 8.456]]}}, "structure_relaxed_by_dft": {"cubic_cell_side_angstrom": 10.482, "positions_angstrom": {"Al": [[5.533, 4.427, 5.087], [7.642, 5.419, 0.951], [5.478, 9.595, 4.546], [5.699, 1.549, 6.634], [5.521, 7.262, 5.833], [1.437, 0.498, 1.057], [2.102, 2.621, 3.059], [10.043, 3.211, 1.25], [9.689, 2.076, 4.472]], "N": [[6.604, 4.264, 3.469], [0.034, 8.052, 9.49], [1.107, 4.973, 5.441], [9.044, 3.472, 5.505], [4.458, 2.303, 7.824], [3.847, 4.744, 5.742], [6.088, 1.701, 2.16], [0.792, 3.821, 10.286], [7.574, 1.45, 10.141], [6.738, 9.506, 3.247], [4.385, 7.049, 7.189], [4.379, 7.597, 10.178], [0.45, 9.675, 7.663], [2.1, 9.777, 5.029], [2.34, 5.243, 8.175], [7.178, 3.181, 7.87], [8.198, 3.655, 1.159], [10.395, 1.479, 0.363], [7.138, 0.603, 7.354], [8.054, 1.57, 3.797], [9.163, 5.953, 4.166], [5.627, 9.151, 8.717], [6.581, 5.92, 5.402], [9.54, 2.32, 8.298], [9.895, 5.007, 7.273]], "O": [[4.374, 6.567, 2.118], [0.894, 10.395, 2.601], [2.482, 0.797, 6.753], [8.22, 8.508, 7.66], [8.956, 6.224, 0.17], [1.453, 6.364, 10.422], [4.807, 10.199, 0.803], [5.054, 4.863, 8.26], [2.646, 6.577, 4.161], [2.956, 1.519, 1.723], [5.652, 3.104, 10.225], [2.694, 8.593, 2.647], [1.812, 9.81, 10.382], [4.268, 0.132, 3.481], [2.792, 8.703, 8.295], [0.267, 2.736, 2.93], [2.755, 1.967, 4.504], [0.245, 6.72, 1.907], [3.502, 4.937, 0.134], [4.738, 0.299, 5.746], [6.809, 8.469, 0.759], [6.291, 8.857, 6.059], [7.131, 6.608, 2.582], [1.572, 3.054, 7.194], [8.935, 10.089, 9.432], [6.059, 5.59, 0.37], [8.536, 0.055, 1.632], [8.916, 8.261, 2.517], [2.703, 4.214, 3.213], [10.455, 0.878, 5.479], [1.943, 1.686, 9.145], [5.862, 2.596, 5.152], [4.73, 7.989, 4.327], [0.389, 8.149, 4.107]], "Si": [[7.428, 5.67, 3.98], [7.339, 8.246, 2.28], [5.576, 3.399, 8.611], [4.563, 6.12, 0.547], [9.879, 4.984, 5.43], [6.845, 9.423, 7.523], [9.928, 7.207, 3.214], [1.475, 9.23, 3.553], [6.759, 2.646, 3.708], [2.764, 2.068, 7.777], [1.122, 4.635, 7.131], [7.893, 1.668, 8.463], [8.928, 0.6, 0.19], [3.616, 7.41, 3.234], [4.481, 0.779, 1.981], [6.907, 2.631, 0.671], [7.443, 0.449, 2.734], [1.42, 9.033, 9.042], [4.256, 8.051, 8.509], [0.438, 2.375, 9.402], [2.584, 5.031, 4.603], [1.037, 10.447, 6.26], [2.031, 4.987, 9.9], [5.464, 8.924, 10.435], [3.85, 5.458, 7.326], [3.244, 0.557, 5.045], [8.879, 3.585, 7.252], [10.432, 6.863, 0.26], [9.555, 8.966, 8.438]]}}, "run_times": ["melt and quench on the learned potential PET-MAD-S 1.6 (with VASP's single points, to correct its pressure), 6 runs (97 to 102 atoms): 5,869 to 8,465 s each on 4 vCPUs (AMD EPYC).", "r²SCAN+rVV10 relaxation in VASP, 6 runs (97 to 102 atoms): 220 to 381 s each on 16 vCPUs (AMD EPYC, Intel Xeon).", "r²SCAN response to a field in VASP, 4 runs (97 to 102 atoms): 423 to 864 s each on 16 vCPUs (AMD EPYC, Intel Xeon).", "r²SCAN+rVV10 force constants in VASP, 4 runs (97 to 102 atoms): 305 to 631 s each on 16 vCPUs (AMD EPYC).", "r²SCAN+rVV10 elastic constants in VASP, 6 runs (97 to 102 atoms): 523 to 1,000 s each on 16 vCPUs (AMD EPYC, Intel Xeon).", "HSE06 levels in VASP, 4 runs (97 to 102 atoms): 66 to 94 s each on 16 vCPUs (AMD EPYC, Intel Xeon).", "r²SCAN optical spectrum in VASP, 4 runs (97 to 102 atoms): 380 to 1,043 s each on 16 vCPUs (AMD EPYC)."]}